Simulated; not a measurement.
{"formula": "Ba2Mg4AgIn3", "space_group": "P-4m2", "property": "orbital make-up of the electronic states", "method": {"name": "r²SCAN, with Löwdin's projections of the states", "program": "our DFT code", "known_error": "In our tests on 61 crystals, our DFT code and VASP agreed within 0.05 eV on a centre and 1 point on a share nine times in ten, but another choice of orbitals often changes a share by 10 to 60% of itself, and typically moves a centre by 0.1 eV, or by 0.3 for an early metal's d and 0.7 for a metal's p."}, "notes": ["Our DFT code projects the states on free atoms' orbitals, made orthogonal by Löwdin's method, and our own script averages over energy, so counts and shares are approximate.", "A shell's centre is the mean energy of the middle 80% of its filled states, over all its element's atoms, and its marks are the means around their 10% and 90% points. Its count includes its share of the bonds, so a formally empty shell has one too.", "Energies are from the Fermi level, and states are counted down to −12 eV, or −17 for Ba 5p, In 5s and In 5p. A shell may have gaps between its marks, so its centre is a mean and needn't be a level. Weight in a distant band can pull a mark far out, and the centre too.", "Densities of states are of both spins, and are converged to about 5%, except beside narrow peaks and in dips. Those at the Fermi level are averaged over about 0.1 eV, so beside a steep edge they take in its tail.", "The rest of the states lies in shells that aren't named, such as most elements' outer s, or in no orbital, as between the atoms. Most metals' empty p shells aren't projected on, so their neighbours' counts and shares take in part of that weight.", "The empty d shell of Ba is projected on for the shares, and not for the counts.", "The d shell of Ba is wide enough to take in part of the neighbours' states, so its weight at the Fermi level can be too high.", "These states are calculated without spin–orbit coupling, which would split Ba 5p and In 5p."], "values": {"filled_shells": {"Ba 5p": {"electrons_per_atom": 6.0, "centre_eV": -13.86, "lower_mark_eV": -13.9, "upper_mark_eV": -13.8}, "Ag 4d": {"electrons_per_atom": 9.9, "centre_eV": -4.95, "lower_mark_eV": -5.2, "upper_mark_eV": -4.7}, "In 5s": {"electrons_per_atom": 1.6, "centre_eV": -5.37, "lower_mark_eV": -6.6, "upper_mark_eV": -2.2}, "In 5p": {"electrons_per_atom": 3.5, "centre_eV": -1.4, "lower_mark_eV": -3.6, "upper_mark_eV": -0.3}}, "states_at_the_fermi_level_per_eV_per_atom": 0.47, "mean_states_per_eV_per_atom_in_ranges_from_the_fermi_level": {"−1.5 to 0 eV": 0.57, "−0.3 to 0 eV": 0.58, "0 to 0.3 eV": 0.45, "0 to 1.5 eV": 0.4}, "shares_at_the_fermi_level_percent": {"In 5p": 54, "Ba 5d": 28, "In 5s": 2, "Ag 4d": 1, "the rest": 14}, "states_at_the_fermi_level_per_eV_per_atom_of_its_element": {"Ba 5d": 0.67, "Ag 4d": 0.03, "In 5s": 0.035, "In 5p": 0.86}}, "structure": {"cell": {"a": 4.994, "c": 11.733}, "sites": [["Ba", "2g", 0, 0.5, 0.2549], ["Mg", "1a", 0, 0, 0], ["Mg", "1b", 0.5, 0.5, 0], ["Mg", "2g", 0, 0.5, 0.6165], ["Ag", "1c", 0.5, 0.5, 0.5], ["In", "1d", 0, 0, 0.5], ["In", "2g", 0, 0.5, 0.8628]], "relaxed_in": "r²SCAN", "starting_structure": "a calculated one from the Alexandria database"}, "ground_state": {"method": "r²SCAN", "program": "our DFT code", "energy_above_hull_meV_per_atom": 62, "magnetic_order": "none"}, "notes_on_the_results": {"notes": ["Within 1.5 eV of the Fermi level the density of states, per eV and atom and averaged over about 0.1 eV, is highest (0.87) at −0.60 eV. It stays above half of that from −1.23 to +0.13 eV. Within 1.5 eV of the Fermi level it is lowest (0.19) at the upper end of that range."]}, "run_times": {"this_property": ["Our DFT code, r²SCAN single point with density of states, 2 runs (10 atoms, 147 k-points, 1,014-point k-mesh for the density of states): 20 to 33 s each on 16 vCPUs (AMD EPYC).", "Of these, the runs added for the analysis of the shells (methods run: r²SCAN) used 8.8 vCPU-minutes.", "Of these, the runs added for the analysis of the Fermi level (methods run: r²SCAN) used 5.3 vCPU-minutes.", "A calculation may also rest on runs that weren't added for it."]}}